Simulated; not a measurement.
{"formula": "AuInO2", "space_group": "P6_3/mmc", "property": "Mössbauer parameters", "of": {"nucleus": "197Au"}, "method": {"name": "r²SCAN", "program": "dft", "known_error": "Those of linear gold(I) were 11 to 38% too small, and those of square-planar gold(III) up to 1.9 mm/s off, most of all where the measured one is near zero."}, "notes": ["Spin–orbit coupling is left out, which can move the gradients at and beside Au and In. In our tests it moved some heavy elements' by next to nothing, and Bi's in Bi₂Se₃ by over half.", "The remaining notes are on the crystal's structure and ground state.", "The gap of an oxide of Zn, Cd, In or tetravalent Sn in r²SCAN is often half the real one."], "values": {"sites": {"Au": {"isomer_shift_mm_per_s": null, "quadrupole_splitting_mm_per_s": -3.01, "Vzz_1e21_V_per_m2": -28.4, "asymmetry": 0, "Vzz_axis": "along c (towards a neighbouring O)"}}}, "structure": {"cell": {"a": 3.319, "c": 12.365}, "sites": [["Au", "2c", "1/3", "2/3", 0.25], ["In", "2a", 0, 0, 0], ["O", "4f", "1/3", "2/3", 0.0842]], "relaxed_in": "r²SCAN", "starting_structure": "a calculated one from the Materials Project"}, "ground_state": {"method": "r²SCAN", "program": "dft", "energy_above_hull_meV_per_atom": 26, "magnetic_order": "none"}, "notes_on_the_results": {"notes": ["The parameters are for atoms at rest. Velocities are for the γ ray of 77.3 keV. The splitting has the sign of eQVzz, for the ground level's tabulated quadrupole moment Q of +547 mb (Stone, IAEA, INDC(NDS)-0833, 2021).", "At Au the isomer shift comes out as +0.22 mm/s.", "By Löwdin's projections in the DFT code, Au's d orbitals hold 9.58 electrons, and dxy + dx²−y² − (dxz + dyz)/2 − dz² is +0.36, with z along the axis of Vzz. These counts move charge from anions to cations, so they compare only between sites with like neighbours, and to about 0.03 electron. A positive imbalance makes Vzz more positive, but uneven p orbitals, which aren't counted, often outweigh it.", "The isomer shift is against a source in Pt, from the density at the nucleus by a straight line that is fitted to the measured shifts of 12 sites. It misses those by nearly a fifth of their range, so the shift isn't given as a value."]}, "run_times": {"this_property": ["r²SCAN single point with electric field gradients (8 atoms, 363 k-points): 8 s on 4 vCPUs (Intel Xeon).", "r²SCAN single point (8 atoms, 363 k-points): 6 s on 4 vCPUs (AMD EPYC).", "Together these used 56 vCPU-seconds."]}}